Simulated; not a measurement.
{"formula": "Nb5AlSb2", "space_group": "I4/mcm", "property": "vacancy", "of": {"defect": "Nb vacancy", "site": ["Nb", "4b", 0, 0.5, 0.25], "charge": 0}, "method": {"name": "r²SCAN supercell, relaxed in a fixed cell", "program": "dft", "known_error": "In 25 pure metals the vacancy's energy was 0.3 eV from the measured one on average and up to 1.1 eV off; no alloy or metallic compound was checked, and of magnetic compounds only two oxides, whose O vacancies were 0.3 and 0.9 eV too high."}, "notes": ["It is in a supercell of 48 atoms that repeats every 10.6 Å.", "In the compound the chemical potential of Nb is at most its element's, and wherever it is lower, the vacancy costs less by as much.", "An element's sites are numbered in the order in which the structure lists them.", "The values leave out spin–orbit coupling."], "values": {"formation_energy_with_its_atom_put_in_its_element_eV": 1.09, "the_same_with_no_atom_moved_eV": 1.8, "element_as": "bcc Nb (space group Im-3m)", "change_of_net_moment_muB": 0.0}, "structure": {"cell": {"a": 10.597, "c": 5.237}, "sites": [["Nb", "4b", 0, 0.5, 0.25], ["Nb", "16k", 0.0726, 0.2203, 0], ["Al", "4a", 0, 0, 0.25], ["Sb", "8h", 0.1683, 0.6683, 0]], "relaxed_in": "r²SCAN", "starting_structure": "a guess, made by putting other elements into another crystal's structure, and relaxing or resizing it with learned potentials"}, "ground_state": {"method": "r²SCAN", "program": "dft", "energy_above_hull_meV_per_atom": 15, "magnetic_order": "none"}, "notes_on_the_results": {"notes": ["Of the sites that DFT relaxed, the cheapest is Nb1.", "Relaxing moves the nearest atoms: 2 Nb by 0.09 Å inwards; 4 Sb by 0.19 Å inwards.", "A learned potential (PET-OMat) gave DFT its first guesses, and found no other low minimum by pushing the atoms around this vacancy. Also relaxed: Nb2, 0.91 eV higher (its largest move is Sb's 0.29 Å). That comparison is only on the relaxation's coarser k-points."]}, "run_times": {"this_property": ["The learned potential PET-OMat, relaxations of a supercell with a vacancy (47 atoms, 2 defect positions): 20 s on 16 vCPUs (AMD EPYC).", "r²SCAN relaxation in a fixed cell, 3 runs (16 k-points): from 19 s (48 atoms, 5 steps) to 31 s (47 atoms, 6 steps) on 16 vCPUs (AMD EPYC), summing to 70 s.", "r²SCAN single point, 7 runs: from 22 s (47 atoms, 16 k-points) to 53 s (47 atoms, 200 k-points) on 16 vCPUs, summing to 4.1 min.", "r²SCAN single point, 2 runs: 13 s (16 atoms, 48 k-points) and 26 s (47 atoms, 16 k-points) on 4 vCPUs.", "Together these used 93 vCPU-minutes.", "Its runs, timed or not, include those on the perfect crystal, but not any shared ones behind its element's energy."]}}